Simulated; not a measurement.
{"formula": "ZnS", "space_group": "R3m", "property": "orbital make-up of the electronic states", "method": {"name": "r²SCAN, with Löwdin's projections of the states", "program": "our DFT code", "known_error": "In our tests on 61 crystals, our DFT code and VASP agreed within 0.05 eV on a centre and 1 point on a share nine times in ten, but another choice of orbitals often changes a share by 10 to 60% of itself, and typically moves a centre by 0.1 eV, or by 0.3 for an early metal's d and 0.7 for a metal's p."}, "notes": ["Our DFT code projects the states on free atoms' orbitals, made orthogonal by Löwdin's method, and our own script averages over energy, so counts and shares are approximate.", "A shell's centre is the mean energy of the middle 80% of its filled states, over all its element's atoms, and its marks are the means around their 10% and 90% points. Its count includes its share of the bonds, so a formally empty shell has one too.", "In our tests against measurement (in arXiv:1505.05245 and arXiv:2007.11150), r²SCAN put the d states of Zn and Cd 1.6 to 3.2 eV too high.", "Energies are from the valence-band top, and states are counted down to −17 eV. A shell may have gaps between its marks, so its centre is a mean and needn't be a level. Weight in a distant band can pull a mark far out, and the centre too.", "The shares of the highest filled and the lowest empty state are means over any states that are degenerate with them. Those within 0.3 eV can differ, since a flatter band nearby can outweigh that state.", "The remaining notes are on the crystal's structure and ground state.", "The gap in r²SCAN is typically 20 to 30% too narrow, by our tests."], "caution": "Some of these results are doubtful; see the notes after them.", "values": {"filled_shells": {"Zn 3d": {"electrons_per_atom": 10.0, "centre_eV": -6.14, "lower_mark_eV": -6.5, "upper_mark_eV": -5.2}, "S 3p": {"electrons_per_atom": 5.2, "centre_eV": -2.63, "lower_mark_eV": -5.8, "upper_mark_eV": -0.9}}, "shares_within_0.3_eV_of_the_valence_band_top_percent": {"S 3p": 88, "Zn 3d": 10, "the rest": 2}, "shares_within_0.3_eV_of_the_conduction_band_bottom_percent": {"S 3p": 5, "the rest": 95}, "shares_of_the_highest_filled_state_percent": {"S 3p": 89, "Zn 3d": 10, "the rest": 1}, "shares_of_the_lowest_empty_state_percent": {"the rest": 100}}, "structure": {"cell": {"a": 3.807, "c": 46.802}, "sites": [["Zn", "3a", 0, 0, 0], ["Zn", "3a", 0, 0, 0.1334], ["Zn", "3a", 0, 0, 0.2667], ["Zn", "3a", 0, 0, 0.4001], ["Zn", "3a", 0, 0, 0.5335], ["S", "3a", 0, 0, 0.0499], ["S", "3a", 0, 0, 0.1833], ["S", "3a", 0, 0, 0.3166], ["S", "3a", 0, 0, 0.45], ["S", "3a", 0, 0, 0.5834]], "relaxed_in": "r²SCAN", "starting_structure": "a measured one from the Crystallography Open Database"}, "ground_state": {"method": "r²SCAN", "program": "our DFT code", "energy_above_hull_meV_per_atom": 0, "magnetic_order": "none"}, "notes_on_the_results": {"notes": ["The rest of the states lies in shells that aren't named, such as most elements' outer s, or in no orbital, as between the atoms. At the conduction-band bottom it is so large that the named shells are a poor description. Most metals' empty p shells aren't projected on, so their neighbours' counts and shares take in part of that weight."]}, "run_times": {"this_property": ["Our DFT code, r²SCAN single point with density of states (10 atoms, 8×8×8 k-mesh, 17×17×17 k-mesh for the density of states): 42 s on 16 vCPUs (AMD EPYC)."]}}